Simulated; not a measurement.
{"material": "amorphous SiO₂/largely crystalline HfO₂ with an oxide layer of 50% Li and 50% Mg", "family": "dipole layers between amorphous silica and largely crystalline hafnia", "design": {"dopant": "Li", "codopant": "Mg", "share": 50}, "added_cations_1e14_per_cm2": {"Li": 3.63, "Mg": 3.63}, "method": "Learned potentials made this structure. NEP89 quenched the two films, and PET-MAD relaxed them, and then, with every mass set to 25 u, melted the middle of the stack at 5000 K, held it at 3200 K for 4.5 ps, cooled it to 1400 K in 9 ps and then to 100 K, and relaxed it. r²SCAN at 500 eV (PAW, Γ point, dipole correction) then relaxed it for up to 12 steps, towards 0.12 eV/Å. Atoms tagged 0 stayed where the potentials put them, and those tagged 2 moved as one body. The undoped stacks' and crystalline oxides' values were calculated beforehand in the DFT code, with the same PAW files. A threshold shift is the vacuum step of a blank, which is the same stack with a layer of HfO₂, less this stack's.", "check_against_measurements": "This method missed its check: for six elements, differences between mean shifts were 0.32 V off, where 0.25 was allowed and predicting no change gives 0.44. That supports a large change's direction, and not its size. The other quantities are unchecked. No measured shift was compared for Li.", "limits": "There is no silicon channel, gate metal or fixed charge, and the layer was put at the interface by hand. The potentials have no explicit long-range electrostatics. PET-MAD's energies favour large dipoles more than r²SCAN's do, so it probably exaggerates differences between layers. The slab's free faces can set its gap. The melt's height is fixed by an assumed volume for each oxide, which the added thickness mostly repeats.", "note": "This is one small glass. Its step scatters from glass to glass by 0.6 to 1.2 V, depending on the layer, so only the mean of many is a prediction. A state's shares are as the DFT code divides it among the atoms, and another division would give other shares.", "zero_of_the_shifts": "The blank only adds HfO₂ to HfO₂, which should shift nothing, yet its vacuum step lies 0.26 ± 0.05 V from that of the stack with no layer, for an unknown cause. So the zero of these shifts is unsure by about that much, and those from the blank were mostly more negative than the measured ones.", "threshold_shift_of_all_cells_V": {"mean": -0.678, "standard_error": 0.085, "cells": 128, "mean_from_the_stack_with_no_layer": -0.414}, "r2SCAN": {"vacuum_step_hafnia_less_silica_eV": -1.744, "slab_gap_eV": 3.835, "highest_filled_state_shares": {"O": 0.93, "Si": 0.06, "Hf": 0.0, "Li": 0.02, "Mg": 0.0}, "lowest_empty_state_shares": {"O": 0.39, "Si": 0.0, "Hf": 0.61, "Li": 0.0, "Mg": 0.0}, "threshold_shift_V": -0.151, "largest_force_left_eV_per_angstrom": 0.088, "dopants": {"Li": {"effective_coordination_number": 3.16, "oxygen_bond_angstrom": 2.004, "share_of_its_oxygens_on_Si": 0.79, "share_of_its_oxygens_on_Hf": 0.36}, "Mg": {"effective_coordination_number": 3.96, "oxygen_bond_angstrom": 2.012, "share_of_its_oxygens_on_Si": 0.5, "share_of_its_oxygens_on_Hf": 0.62}}, "Si_O_Si_bridges": 42, "oxygens_on_one_Si": 12, "O_O_bonds": 0}, "structure_from_the_learned_potentials": {"cell_angstrom": [10.5, 10.5, 28.0], "elements": "O O O O Si Si O Si Si Si Si O O Si O O O O Si O O O Si O O O Si Si O Si Si Si Si O O O O Si O O O Si O Si O O O O Si O O O O O O Si Si O Si O O O O O Si O O O O Si O O Hf O O O O O O O O O O O O O O Hf O Hf O Hf O O Hf O O O O O Hf Hf O Hf O O O O O Hf O Hf Hf Hf O Hf O Hf O Hf O O O O O O Hf Hf Hf O Hf O O O Hf Hf Hf O O O O Hf Hf O O O O Li Mg Li O Mg Mg O Li Mg Li O", "tags": "11100110101111110100100100100100010101110111101110000011010011101010010111211112112221122211221212112121222222211222121212121112221211212112111211111111111111", "positions_angstrom": [[1.501, 3.268, 10.56], [1.736, 9.693, 14.813], [10.107, 0.594, 13.906], [1.158, 9.436, 7.42], [10.282, 9.322, 8.227], [7.166, 6.196, 12.482], [2.56, 8.017, 12.42], [3.871, 9.848, 6.735], [0.146, 2.15, 13.586], [7.702, 5.45, 6.686], [3.688, 0.24, 9.64], [4.418, 7.131, 11.038], [1.193, 5.874, 11.182], [0.362, 9.578, 13.939], [4.964, 8.864, 13.116], [9.55, 2.873, 12.654], [6.388, 6.367, 6.487], [0.312, 9.324, 12.312], [8.786, 3.986, 9.079], [4.925, 8.612, 6.565], [10.211, 4.657, 9.344], [4.45, 1.598, 9.056], [5.206, 7.167, 7.248], [8.303, 9.971, 11.436], [5.641, 7.363, 8.813], [8.546, 9.056, 5.647], [3.98, 8.474, 11.859], [4.771, 2.083, 7.543], [7.656, 3.997, 5.952], [1.17, 4.778, 10.035], [1.164, 9.407, 5.809], [3.706, 4.853, 8.143], [9.131, 0.048, 6.05], [4.806, 4.992, 9.384], [3.899, 6.18, 7.207], [8.126, 3.456, 10.462], [9.299, 10.493, 7.679], [8.124, 3.382, 12.081], [8.18, 6.351, 15.36], [5.816, 6.297, 13.412], [9.624, 7.906, 7.766], [9.82, 10.05, 11.156], [3.552, 4.714, 12.976], [8.348, 7.76, 14.578], [4.233, 9.752, 10.812], [0.422, 7.996, 5.401], [2.354, 0.819, 10.345], [6.77, 6.168, 10.913], [5.41, 6.364, 10.047], [3.931, 3.467, 7.311], [6.352, 2.299, 7.411], [4.395, 0.877, 6.5], [0.125, 0.099, 5.343], [2.744, 9.601, 5.55], [8.036, 7.477, 12.959], [1.304, 1.78, 11.06], [9.46, 7.758, 6.131], [10.459, 9.248, 9.829], [7.792, 2.586, 6.757], [8.871, 6.288, 5.91], [8.009, 4.859, 12.735], [4.669, 1.708, 14.001], [4.002, 6.249, 15.052], [8.246, 1.367, 5.768], [6.065, 2.522, 14.077], [8.867, 2.793, 7.968], [1.551, 1.958, 12.727], [2.251, 5.004, 8.842], [7.91, 5.144, 8.292], [4.678, 5.218, 13.979], [3.472, 9.816, 8.323], [10.368, 1.088, 10.905], [1.66, 9.476, 17.171], [5.619, 4.033, 14.523], [1.456, 9.532, 22.654], [9.778, 8.562, 14.633], [8.188, 0.696, 17.017], [8.217, 7.98, 17.268], [0.711, 7.63, 17.243], [6.699, 6.034, 22.657], [3.139, 6.11, 18.919], [6.846, 2.534, 12.624], [1.771, 7.782, 20.837], [9.514, 9.537, 22.604], [9.51, 6.041, 22.612], [5.578, 9.463, 18.621], [5.73, 6.131, 18.8], [5.551, 0.784, 22.225], [4.301, 4.292, 20.644], [8.143, 6.038, 21.135], [8.678, 6.025, 18.902], [5.008, 8.113, 15.036], [4.301, 0.784, 20.639], [7.027, 4.286, 20.841], [7.308, 6.004, 17.278], [7.026, 0.786, 20.841], [3.156, 4.331, 16.895], [4.257, 6.044, 22.602], [0.389, 2.406, 18.45], [0.439, 9.587, 18.888], [5.555, 4.286, 22.229], [4.174, 0.675, 18.515], [7.025, 7.786, 20.843], [4.36, 4.488, 18.49], [1.774, 0.784, 20.837], [9.553, 0.786, 20.651], [9.513, 2.536, 22.606], [6.7, 9.536, 22.657], [1.772, 4.288, 20.831], [2.889, 9.534, 21.121], [4.258, 9.537, 22.594], [9.699, 7.969, 18.575], [4.468, 7.729, 18.46], [0.308, 0.784, 22.232], [9.552, 4.288, 20.652], [5.551, 7.785, 22.229], [1.242, 5.862, 14.734], [0.309, 4.285, 22.232], [0.153, 2.777, 15.054], [0.306, 7.783, 22.235], [3.034, 9.446, 18.904], [1.455, 6.031, 22.655], [8.363, 9.608, 19.037], [1.456, 2.538, 22.648], [5.747, 1.468, 17.747], [3.364, 2.585, 18.971], [7.195, 2.627, 17.16], [2.892, 6.036, 21.124], [8.141, 9.536, 21.133], [4.258, 2.537, 22.593], [9.711, 0.707, 18.522], [6.7, 2.536, 22.653], [6.015, 4.238, 17.305], [2.851, 0.848, 16.93], [8.143, 2.536, 21.131], [9.82, 4.128, 18.532], [2.89, 2.537, 21.119], [8.559, 4.224, 16.958], [5.852, 7.492, 16.792], [9.554, 7.783, 20.651], [8.33, 2.509, 18.957], [2.083, 6.092, 16.432], [6.898, 9.55, 17.118], [4.3, 7.784, 20.641], [3.246, 7.969, 16.704], [7.236, 2.128, 15.161], [7.136, 8.808, 14.979], [1.102, 7.847, 11.154], [2.082, 6.089, 12.93], [6.94, 9.4, 12.449], [0.147, 0.26, 16.744], [3.653, 0.487, 15.116], [1.985, 2.75, 17.343], [0.688, 4.937, 17.432], [3.374, 2.857, 13.007], [9.382, 1.205, 15.586], [10.137, 4.76, 15.379], [5.054, 9.882, 15.949]]}, "structure_after_r2SCAN": {"cell_angstrom": [10.5, 10.5, 28.0], "elements": "O O O O Si Si O Si Si Si Si O O Si O O O O Si O O O Si O O O Si Si O Si Si Si Si O O O O Si O O O Si O Si O O O O Si O O O O O O Si Si O Si O O O O O Si O O O O Si O O Hf O O O O O O O O O O O O O O Hf O Hf O Hf O O Hf O O O O O Hf Hf O Hf O O O O O Hf O Hf Hf Hf O Hf O Hf O Hf O O O O O O Hf Hf Hf O Hf O O O Hf Hf Hf O O O O Hf Hf O O O O Li Mg Li O Mg Mg O Li Mg Li O", "tags": "11100110101111110100100100100100010101110111101110000011010011101010010111211112112221122211221212112121222222211222121212121112221211212112111211111111111111", "positions_angstrom": [[1.561, 3.279, 10.55], [1.746, 9.778, 14.713], [10.095, 0.645, 13.813], [1.158, 9.436, 7.42], [10.282, 9.322, 8.227], [7.188, 6.216, 12.448], [2.575, 8.072, 12.361], [3.871, 9.848, 6.735], [0.14, 2.198, 13.518], [7.702, 5.45, 6.686], [3.709, 0.241, 9.626], [4.404, 7.1, 11.018], [1.187, 5.901, 11.152], [0.363, 9.646, 13.861], [5.007, 8.879, 13.018], [9.528, 2.879, 12.582], [6.388, 6.367, 6.487], [0.33, 9.381, 12.249], [8.786, 3.986, 9.079], [4.925, 8.612, 6.565], [10.215, 4.626, 9.363], [4.45, 1.598, 9.056], [5.206, 7.167, 7.248], [8.308, 10.052, 11.421], [5.641, 7.363, 8.813], [8.546, 9.056, 5.647], [4.006, 8.482, 11.788], [4.771, 2.083, 7.543], [7.656, 3.997, 5.952], [1.178, 4.78, 10.029], [1.164, 9.407, 5.809], [3.706, 4.853, 8.143], [9.131, 0.048, 6.05], [4.816, 4.978, 9.371], [3.899, 6.18, 7.207], [8.088, 3.472, 10.432], [9.299, 10.493, 7.679], [8.105, 3.412, 12.037], [8.182, 6.44, 15.26], [5.843, 6.323, 13.386], [9.624, 7.906, 7.766], [9.82, 10.098, 11.111], [3.568, 4.754, 12.889], [8.352, 7.843, 14.474], [4.298, 9.745, 10.755], [0.422, 7.996, 5.401], [2.391, 0.803, 10.37], [6.772, 6.152, 10.89], [5.413, 6.351, 10.03], [3.931, 3.467, 7.311], [6.352, 2.299, 7.411], [4.395, 0.877, 6.5], [0.125, 0.099, 5.343], [2.744, 9.601, 5.55], [8.065, 7.511, 12.866], [1.326, 1.788, 11.021], [9.46, 7.758, 6.131], [10.449, 9.249, 9.822], [7.792, 2.586, 6.757], [8.871, 6.288, 5.91], [8.034, 4.881, 12.718], [4.622, 1.754, 13.85], [3.967, 6.305, 14.95], [8.246, 1.367, 5.768], [6.017, 2.554, 13.969], [8.867, 2.793, 7.968], [1.55, 1.979, 12.69], [2.251, 5.004, 8.842], [7.91, 5.144, 8.292], [4.674, 5.257, 13.911], [3.472, 9.816, 8.323], [10.389, 1.121, 10.816], [1.633, 9.581, 17.044], [5.582, 4.051, 14.474], [1.43, 9.657, 22.5], [9.788, 8.628, 14.555], [8.135, 0.806, 16.909], [8.202, 8.099, 17.13], [0.704, 7.731, 17.125], [6.672, 6.159, 22.502], [3.111, 6.231, 18.76], [6.794, 2.596, 12.525], [1.744, 7.906, 20.683], [9.488, 9.662, 22.45], [9.484, 6.166, 22.457], [5.545, 9.599, 18.451], [5.702, 6.262, 18.677], [5.525, 0.909, 22.071], [4.275, 4.416, 20.49], [8.117, 6.162, 20.98], [8.662, 6.137, 18.754], [4.97, 8.173, 14.931], [4.275, 0.909, 20.484], [7.0, 4.411, 20.687], [7.292, 6.112, 17.153], [6.999, 0.91, 20.686], [3.138, 4.432, 16.754], [4.231, 6.169, 22.448], [0.348, 2.509, 18.295], [0.417, 9.704, 18.756], [5.529, 4.41, 22.074], [4.138, 0.8, 18.359], [6.999, 7.911, 20.689], [4.329, 4.598, 18.343], [1.748, 0.909, 20.682], [9.527, 0.91, 20.496], [9.486, 2.66, 22.451], [6.674, 9.661, 22.502], [1.745, 4.413, 20.677], [2.863, 9.658, 20.966], [4.232, 9.662, 22.439], [9.677, 8.086, 18.429], [4.448, 7.849, 18.32], [0.282, 0.908, 22.077], [9.526, 4.413, 20.497], [5.524, 7.91, 22.075], [1.201, 5.943, 14.63], [0.283, 4.409, 22.078], [0.133, 2.838, 14.978], [0.28, 7.908, 22.081], [3.007, 9.562, 18.757], [1.429, 6.155, 22.501], [8.339, 9.72, 18.896], [1.429, 2.662, 22.494], [5.662, 1.637, 17.558], [3.316, 2.707, 18.826], [7.159, 2.746, 17.01], [2.865, 6.16, 20.969], [8.115, 9.661, 20.978], [4.232, 2.661, 22.438], [9.679, 0.812, 18.378], [6.673, 2.66, 22.498], [6.003, 4.367, 17.202], [2.801, 0.952, 16.791], [8.117, 2.66, 20.977], [9.782, 4.229, 18.378], [2.864, 2.662, 20.964], [8.534, 4.322, 16.797], [5.842, 7.596, 16.663], [9.527, 7.907, 20.496], [8.283, 2.627, 18.807], [2.061, 6.195, 16.308], [6.868, 9.657, 16.955], [4.274, 7.909, 20.486], [3.236, 8.078, 16.556], [7.2, 2.151, 15.03], [7.142, 8.897, 14.845], [1.089, 7.882, 11.11], [2.106, 6.14, 12.862], [6.933, 9.474, 12.409], [0.08, 0.32, 16.597], [3.598, 0.546, 14.974], [1.944, 2.862, 17.187], [0.661, 5.036, 17.299], [3.369, 2.908, 12.853], [9.296, 1.267, 15.447], [10.096, 4.873, 15.268], [5.03, 9.972, 15.791]]}, "run_times": ["melt and quench of 2 cells with the learned potential PET-MAD, 64 runs (158 atoms): 2,810 to 4,881 s each on 4 vCPUs (AMD EPYC, Intel Xeon).", "r²SCAN relaxation, 128 runs (158 atoms): 86 to 916 s each on 16 vCPUs (AMD EPYC, Intel Xeon).", "HSE06 single point, 4 runs (158 atoms): 367 to 1,049 s each on 16 vCPUs (AMD EPYC, Intel Xeon)."]}